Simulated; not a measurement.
{"molecule": "SiCl(NMe2)3", "what": "The cross section and rate for the ionisation of chlorotris(dimethylamino)silane by electrons, with its polarisability, in the gas", "formula": "C6H18ClN3Si", "ligands": {"NMe2": "dimethylamido"}, "about": "Each species is calculated as one molecule in vacuum, in its lowest form found. Molecules are chosen to fill series, and some have never been made.", "series": ["The ions of Si(NMe2)3X, in the gas", "The ions of SiClX3, in the gas", "The ions of SiCl₄₋ₙ(NMe2)ₙ, in the gas", "The ions of SiCl(NMe2)ₙ, in the gas"], "method": {"structure": "The lowest form found of the neutral, a singlet, from starts that the learned potential OrbMol-v2 proposed. It was relaxed in ωB97X-D3(BJ), in PySCF.", "cross_section": "The binary-encounter-Bethe (BEB) model of Kim and Rudd (Phys. Rev. A 50, 3954), a formula with no fitted constant, on the binding and kinetic energies of Hartree–Fock orbitals from PySCF 2.15.1. Those are in def2-TZVP. The level with the largest share (86%) of the orbital that ωB97X-D3(BJ)'s ion lacks is moved to ωB97M-V's vertical ionisation energy, as is any that lies above that, and the others keep Hartree–Fock's energies, which are often too deep. The rates depend strongly on those levels, so they're rougher than the peak. It's the total over all the ions that a collision gives, but leaves out excitation followed by autoionisation. Orbitals of like energies are listed together. Atoms beyond Ne have that basis uncontracted, and SBKJC core potentials, after Huo and Kim (Chem. Phys. Lett. 319, 576). Ionisation from those cores is left out.", "on_G₀W₀'s_levels": "The same sum, on ωB97X-D3(BJ)'s orbitals in that basis, with their binding energies from PySCF's G₀W₀ (density-fitted, by analytic continuation), and with no level moved. Each estimates a band of the photoelectron spectrum, without spin–orbit coupling, though beyond about 20 eV a real band often breaks up into satellites. Levels that DFT puts deeper than 40 eV only keep DFT's energies, and are marked so. A level's make-up is Löwdin's, in the free atoms' orbitals.", "dipole_and_polarisability": "ωB97M-V without its VV10 term, in PySCF, with all electrons in x2c-TZVPPall and diffuse functions. The polarisability is the electronic part alone, from the dipole in small static fields."}, "checks_against_measurements": ["On 13 measured peak cross sections of main-group molecules (etchants, CO2 and halides of Si, Ga, Ge and Sn), BEB on Hartree–Fock's levels is off by a mean of 1.54 Å² (20.6%), and it misses the limits that were set beforehand (20% in values, 50% in their differences, and 85% of those with the right sign). Its mean signed error is -9.8%, and its largest is 3.71 Å². Its differences between related molecules are 38% off, and 10 of the 11 that are clearly not zero have the right sign. On those 13, BEB on G₀W₀'s levels is off by 22.7%, and misses the limits too. On 7 more (alcohols, oxides of nitrogen and C2H2), which are too few to judge, the two are off by 12.5% and 20.6%, or 16.1% and 19.5% with a rough value for SiMe4.", "The rates, and the cross sections away from the peak, aren't checked.", "On 240 measured photoelectron bands up to 20 eV, of 50 small closed-shell molecules with no metal (matched in order), G₀W₀ is off by a mean of 0.24 eV (1.6%) and at most 1.0 eV, which passes the limit of 3% that was set beforehand. On 58 measured first bands of closed shells, many with heavy atoms, G₀W₀ is off by a mean of 0.15 eV (1.3%) and at most 0.5 eV, which passes the limit of 3% that was set beforehand. Radicals' aren't checked.", "On 16 measured polarisabilities (of hydrides, halides, three metallocenes and OsO4), ωB97M-V is off by a mean of 0.31 Å³ (3.6%), which passes the limit of 6% that was set beforehand, as do its trends. It had no case like this one, so this counts as unchecked."], "vertical_ionisation_energy_eV": {"ωB97M-V": 8.33, "PBE0-D3(BJ)": 7.88, "r²SCAN-D4": 7.54, "B2GP-PLYP-D3(BJ)": 8.33}, "Hartree–Fock_orbitals_[binding_eV,kinetic_eV,electrons]": [[9.7, 41.6, 4, "moved to the ionisation energy"], [9.9, 40.7, 2], [12.1, 25.4, 4], [13.5, 35.1, 4], [13.8, 31.8, 4], [14.0, 33.2, 4], [14.7, 27.4, 6], [15.1, 25.9, 2], [16.3, 33.1, 6], [16.8, 28.9, 4], [17.2, 26.7, 2], [17.8, 28.3, 4], [19.0, 31.1, 2], [22.9, 38.9, 4], [23.9, 33.5, 2], [25.9, 36.8, 6], [29.0, 15.0, 2], [32.4, 47.4, 4], [33.1, 43.4, 2], [306.1, 436.0, 12], [422.7, 601.8, 6]], "BEB_cross_section_Å²": {"10 eV": 0.591, "12 eV": 1.51, "15 eV": 3.74, "20 eV": 9.75, "30 eV": 19.1, "50 eV": 27.0, "70 eV": 28.8, "100 eV": 28.2, "200 eV": 22.4, "500 eV": 13.1, "1000 eV": 7.92}, "its_peak": {"eV": 75, "Å²": 28.9}, "BEB_rate_coefficient_for_Maxwellian_electrons_m³_per_s": {"kT = 2 eV": {"value": 8.7e-16, "with_the_methods'_highest_and_lowest_ionisation_energies": [8.7e-16, 1.3e-15]}, "kT = 3 eV": {"value": 6e-15, "with_the_methods'_highest_and_lowest_ionisation_energies": [6e-15, 7.7e-15]}, "kT = 5 eV": {"value": 3.7e-14, "with_the_methods'_highest_and_lowest_ionisation_energies": [3.7e-14, 4.2e-14]}, "kT = 10 eV": {"value": 1.9e-13, "with_the_methods'_highest_and_lowest_ionisation_energies": [1.9e-13, 2e-13]}}, "on_G₀W₀'s_levels": {"G₀W₀_levels_[binding_eV,kinetic_eV,electrons,make-up]": [[8.7, 42.6, 4, "69% N 2p"], [8.9, 41.6, 2, "67% N 2p"], [11.3, 26.1, 4, "85% Cl 3p"], [12.5, 36.2, 4, "32% C 2p, 30% N 2p"], [12.8, 30.3, 2, "38% Cl 3p, 20% C 2p"], [13.1, 33.5, 6, "52% C 2p, 33% H 1s"], [13.9, 28.0, 6, "59% C 2p, 38% H 1s"], [14.2, 26.2, 2, "39% C 2p, 24% H 1s"], [15.1, 33.1, 6, "50% C 2p, 25% N 2p"], [15.5, 30.2, 4, "49% C 2p, 24% N 2p"], [15.8, 27.4, 2, "42% C 2p, 23% N 2p"], [16.3, 28.6, 4, "41% C 2p, 29% N 2p"], [17.4, 32.0, 2, "31% C 2p, 28% N 2p"], [20.3, 40.1, 4, "31% H 1s, 24% C 2s"], [21.2, 33.4, 2, "24% C 2s, 23% H 1s"], [22.9, 38.0, 6, "47% C 2s, 31% H 1s"], [24.4, 15.4, 2, "80% Cl 3s"], [27.6, 48.2, 4, "45% N 2s, 24% C 2s"], [28.1, 43.4, 2, "45% N 2s, 21% C 2s"], [280.1, 435.5, 12, "99% C 1s", "DFT's"], [391.6, 601.3, 6, "100% N 1s", "DFT's"]], "BEB_cross_section_Å²": {"10 eV": 0.58, "12 eV": 1.66, "15 eV": 4.67, "20 eV": 11.8, "30 eV": 22.2, "50 eV": 30.6, "70 eV": 32.3, "100 eV": 31.3, "200 eV": 24.6, "500 eV": 14.3, "1000 eV": 8.61}, "its_peak": {"eV": 72, "Å²": 32.3}, "BEB_rate_coefficient_for_Maxwellian_electrons_m³_per_s": {"kT = 2 eV": 9.6e-16, "kT = 3 eV": 7e-15, "kT = 5 eV": 4.4e-14, "kT = 10 eV": 2.2e-13}, "agreement": "Its first level, at 8.62 eV, is 3% above ωB97M-V's vertical ionisation energy. Its peak is 12% above that on Hartree–Fock's levels, and its rate at kT = 3 eV is 17% above theirs."}, "in_ωB97M-V": {"dipole_moment_D": 2.23, "mean_polarisability_Å³": 20.6}, "atoms_in_ωB97X-D3(BJ)_Å": "Si 0.000 0.000 0.000; Cl -1.874 0.571 -0.720; C 0.496 -2.001 1.875; N -0.160 -1.558 0.662; C -0.813 -2.621 -0.078; H -0.230 -2.442 2.584; H 0.993 -1.156 2.369; H 1.262 -2.773 1.663; H -0.088 -3.392 -0.405; H -1.583 -3.121 0.538; H -1.308 -2.219 -0.973; C 1.448 2.128 1.032; N 0.463 1.084 1.231; C -0.425 1.317 2.356; H 0.981 3.112 0.832; H 2.085 2.238 1.929; H 2.101 1.880 0.184; H -1.147 0.491 2.449; H -1.000 2.255 2.240; H 0.145 1.380 3.301; C 2.201 -0.842 -1.406; N 1.043 0.028 -1.347; C 1.035 1.066 -2.359; H 2.281 -1.324 -2.397; H 3.146 -0.291 -1.225; H 2.121 -1.635 -0.649; H 1.912 1.738 -2.269; H 1.056 0.626 -3.373; H 0.126 1.677 -2.277", "run_times": ["ωB97X-D3(BJ) relaxations of a neutral species, with its vibrations, and its single points in four functionals and with spin–orbit coupling, and its ions at that structure, its Hartree–Fock orbitals and its dipole in small fields, in PySCF (29 atoms): 2,256 s on 16 vCPUs (Intel Xeon).", "ωB97X-D3(BJ) single points of a neutral and its cation, with the neutral's Hartree–Fock orbitals and G0W0 levels, in PySCF (29 atoms): 415 s on 16 vCPUs (AMD EPYC)."]}